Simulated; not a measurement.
{"formula": "Cs2Ni2PuS4", "space_group": "C2/m", "property": "relaxed structure and formation energy", "method": {"name": "r²SCAN", "program": "dft", "known_error": "On compounds of Pa to Cm in our tests, with or without rVV10, it missed over 50 measured formation enthalpies by 0.07 to 0.08 eV per atom and 147 volumes by 2.2% on average."}, "notes": ["A learned potential took the relaxation's first steps, and DFT finished it. No distortion of lower symmetry was looked for, except any that an order of spins or orbitals brings, so the crystal may be unstable against one.", "The values with spin–orbit coupling rest on a further run, with no atom moved and the spins started along c. All the others leave it out. With Pa to Cm we haven't tested the coupling's effect on the formation energy against measurement, and it can differ much between functionals and between programs.", "The hull is built from a list of measured and predicted phases of these elements, in the same method. Most of those were relaxed by a learned potential and then loosely by DFT, which in a few left the potential's cell as it was.", "In our tests the cohesive energies of 22 transition metals missed by 0.4 eV per atom on average, and a compound carries its elements' errors in proportion.", "In our tests the cohesive energies of Th to Cm missed by up to 1 eV per atom.", "The density takes Pu's mass number as 244.", "The states at the Fermi level are averaged over about 0.1 eV.", "A label such as S1 counts that element's sites, in the structure's order.", "Our list of phases has no other structure of this formula, so none was compared.", "A partly filled 5f shell has several states in r²SCAN, and a calculation can end in one that is up to 0.1 eV per atom above the lowest, with another gap and another ranking of the magnetic orders. In our tests, r²SCAN's volumes for metals with moments on plutonium ran from 6% too small to 10% too large.", "The moments on plutonium are the spins alone, without the orbital moment, which opposes the spin and is usually as large or larger. The real moments on plutonium, and their order, may be quite different, and in many such metals they vanish. With five 5f electrons plutonium's real moment is about 1 μB at most, and with six it is zero, so a larger spin here doesn't mean a larger real moment.", "Plutonium has no stable isotope, so this crystal is radioactive.", "DFT can miss strong correlation in the 5f bands of plutonium, so the real states at the Fermi level may be quite different.", "r²SCAN can give a metal moments that are too large, or that the real one lacks, and can choose the wrong order."], "caution": "Some of these results are doubtful; see the notes after them.", "structure": {"cell": {"a": 14.686, "b": 3.992, "c": 8.094, "beta": 108.54}, "sites": [["Cs", "4i", 0.1375, 0, 0.5539], ["Ni", "4i", 0.3165, 0, 0.0152], ["Pu", "2a", 0, 0, 0], ["S", "4i", 0.1975, 0, 0.1403], ["S", "4i", 0.4703, 0, 0.2128]], "relaxed_in": "r²SCAN", "before_relaxation": {"source": "a calculated one from the Alexandria database", "space_group": "C2/m", "cell": {"a": 14.474, "b": 3.95, "c": 8.124, "beta": 108.09}, "sites": [["Cs", "4i", 0.1392, 0, 0.5613], ["Ni", "4i", 0.3176, 0, 0.0154], ["Pu", "2a", 0, 0, 0], ["S", "4i", 0.1954, 0, 0.1391], ["S", "4i", 0.4731, 0, 0.2092]]}}, "values": {"formation_energy_eV_per_atom": -1.282, "energy_above_hull_meV_per_atom": 39, "cohesive_energy_eV_per_atom": 4.14, "band_gap_eV": 0.0, "states_at_fermi_level_per_eV_per_atom": 0.34, "unenhanced_sommerfeld_coefficient_mJ_per_K2_per_mol_of_atoms": 0.79, "density_g_per_cm3": 5.58, "volume_Å3_per_atom": 24.99, "magnetic_order": "ferrimagnetic", "kind_of_order_is_decided_in_this_method": false, "net_moment_μB_per_formula_unit": 2.0, "formation_energy_with_spin_orbit_eV_per_atom": -1.279, "band_gap_with_spin_orbit_eV": 0.0, "states_at_fermi_level_with_spin_orbit_per_eV_per_atom": 0.49, "dimensions_of_bonding": 3, "is_polar": false, "nearest_neighbours_Å": {"Ni–S": 2.28, "Pu–S": 2.76, "Cs–S": 3.46}, "neighbours": {"Cs": "7 S at 3.46 to 3.72 Å", "Ni": "4 S (1 at 2.28, 1 at 2.32 and 2 at 2.33 Å) and 2 Ni at 2.75 Å [NiS₄ tetrahedron, angles 106 to 118°]", "Pu": "6 S at 2.76 Å [PuS₆ octahedron, angles 84 to 96°]", "S1": "3 Ni (1 at 2.28 and 2 at 2.33 Å), 1 Pu at 2.76 Å and 3 Cs (2 at 3.49 and 1 at 3.72 Å)", "S2": "1 Ni at 2.32 Å, 2 Pu at 2.76 Å and 4 Cs (2 at 3.46 and 2 at 3.65 Å)"}, "shortest_distances_of_other_pairs_Å": {"Ni–Pu": 3.39, "Cs–Ni": 3.82, "Cs–Cs": 3.85, "Pu–Pu": 3.99}, "lowest_mixture_of_other_formulas": [{"formula": "Cs2Ni3S4", "space_group": "P6_3/mmc", "share_of_atoms": 0.5, "formation_energy_eV_per_atom": -0.901, "structure_is_from": "the Materials Project"}, {"formula": "CsPuS2", "space_group": "R-3m", "share_of_atoms": 0.444, "formation_energy_eV_per_atom": -1.96, "structure_is_by_analogy": true}, {"formula": "Ni", "share_of_atoms": 0.056}], "energy_above_that_mixture_meV_per_atom": 39}, "notes_on_the_results": {"notes": ["Through its 4 S, Ni shares edges with 2 Ni and 2 Pu, and corners with 2 Ni (Ni–S–Ni 118°) and 1 Pu. Through its 6 S, Pu shares edges with 4 Ni and 2 Pu, and corners with 2 Ni. That count leaves out Cs.", "The formation energy is relative to bcc Cs, ferromagnetic fcc Ni, distorted δ-Pu (not its usual form, antiferromagnetic in r²SCAN, unlike the real metal) and orthorhombic S₈.", "The magnetic order is undecided, since the lowest states are too close to rank with confidence."]}, "run_times": {"relaxation_and_ground_state": ["The learned potential PET-OMat, first guess at the structure, which DFT may not use (9 atoms): 10 s on 4 vCPUs (AMD EPYC).", "r²SCAN single point (9 atoms, 60 k-points, spin-polarised): 28 s on 4 vCPUs (AMD EPYC).", "r²SCAN single point, 18 runs (spin-polarised): from 22 s (9 atoms, 200 k-points, light settings) to 5.4 min (9 atoms, 450 k-points) on 16 vCPUs, summing to 31 min.", "r²SCAN relaxation, 4 runs (spin-polarised): from 3.0 min (9 atoms, 160 k-points, 8 steps) to 6.2 min (9 atoms, 432 k-points, 4 steps) on 16 vCPUs (Intel Xeon), summing to 18 min.", "r²SCAN single point with band energies, 2 runs (9 atoms, 450 k-points, spin-polarised): 4.5 min (bands at 27 k-points) and 6.0 min (bands at 282 k-points) on 16 vCPUs (Intel Xeon).", "r²SCAN single point with density of states (9 atoms, 96 k-points, 768-point k-mesh for the density of states, spin-polarised): 47 s on 16 vCPUs (AMD EPYC).", "r²SCAN+SOC single point with density of states (9 atoms, 96 k-points, 768-point k-mesh for the density of states): 4.5 min on 16 vCPUs (Intel Xeon).", "Together these used 17 vCPU-hours."]}}